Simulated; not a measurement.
{"formula": "TlCdMoF7", "space_group": "Cmcm", "property": "refractive index and optical absorption", "method": {"name": "r²SCAN+U by independent particles, moved to HSE06's gap, without excitons, local fields, phonons or spin–orbit coupling", "program": "dft", "known_error": "We have no test on magnets, and in our tests on 54 other crystals with direct gaps over 1.2 eV, it missed the refractive index measured below the gap by 3% on average."}, "notes": ["In a magnet one shift for all transitions is crude, and those within an ion's own shell, which colour many such crystals, are missing. With Tl, spin–orbit coupling could lower the edge by anything from almost nothing to about 1.2 eV, and no value from this spectrum is corrected for that. If p, d or f levels of Tl form a band edge, spin–orbit coupling mixes them, which can brighten a weak or forbidden transition, though not one that parity forbids, and can shrink the spread between polarisations.", "Spin–orbit coupling, which is left out, may change the gap and this spectrum.", "The onsets share the error of HSE06's gap. In our one test on a magnet of a 4d or 5d metal HSE06's gap was about 2 eV wider than the measured one, and in 44 magnetic insulators of 3d metals it missed by 0.7 eV on average.", "Coordinates of k are in the reciprocal axes of the conventional cell.", "The remaining notes are on the crystal's structure and ground state.", "The gap in r²SCAN+U may be too narrow, but a U on Mo or W can also open a gap in a crystal that is really a metal.", "r²SCAN+U can choose the wrong magnetic order, or give one to a crystal that really has none."], "caution": "The crystal's structure or ground state is in some doubt; see the notes after the results.", "structure": {"cell": {"a": 6.756, "b": 10.905, "c": 8.46}, "sites": [["Tl", "4a", 0, 0, 0], ["Cd", "4c", 0, 0.3095, 0.25], ["Mo", "4c", 0, 0.6956, 0.25], ["F", "4c", 0, 0.5144, 0.25], ["F", "8f", 0, 0.298, 0.5118], ["F", "8g", 0.1731, 0.8488, 0.25], ["F", "8g", 0.2109, 0.1428, 0.25]], "relaxed_in": "r²SCAN+U (U = 2.7 eV on Mo)", "starting_structure": "a calculated one from the Open Quantum Materials Database"}, "values": {"refractive_index_at_long_wavelengths": 1.69, "electronic_permittivity": 2.86, "refractive_index_at_589_nm": 1.72, "refractive_index_at_589_nm_by_polarisation": {"along a": 1.72, "along b": 1.73, "along c": 1.69}, "birefringence_at_long_wavelengths": 0.037, "birefringence_at_589_nm": 0.04, "abbe_number": 38, "onset_of_direct_absorption_at_1_per_μm_eV": 5.31, "onset_above_band_gap_eV": 1.57, "onset_of_direct_absorption_at_10_per_μm_eV": 6.1, "direct_absorption_at_589_nm_per_μm": 0, "efficiency_of_an_ideal_solar_cell_0.5_μm_thick_by_direct_absorption_percent": 0.0}, "ground_state": {"method": "r²SCAN+U", "program": "dft", "energy_above_hull_meV_per_atom": 0, "magnetic_order": "ferromagnetic", "kind_of_order_is_decided_in_this_method": false}, "notes_on_the_results": {"notes": ["Every transition is moved up by 0.36 eV, which makes the least direct gap 3.80 eV, as in HSE06. The band gap in HSE06 is 3.74 eV, and without phonons nothing is absorbed between the two.", "The transition across r²SCAN+U's least direct gap, at the zone-boundary point k = (0.5, 0.5, 0), is forbidden or nearly so: its Kane energy 2|p|²/m is under 0.01 eV. The first transition at that point whose mean Kane energy is 1 eV or more lies 2.47 eV higher.", "Direct absorption that is under 1 per μm, but can still matter in a thick piece, begins at the least direct gap of 3.80 eV.", "Some polarisation reaches 1 per μm at 4.01 eV, and each has done so by 5.26 eV. But they don't all reach it at once until 5.61 eV. By axis, it is first reached at 5.26 eV along a, 4.29 eV along b and 4.01 eV along c.", "Up to 11 eV, the mean ε₂, smoothed by 0.1 eV, has a peak of 5.7 at 8.1 eV.", "The remaining notes are on the crystal's structure and ground state.", "The magnetic order is undecided, since the lowest states are too close to rank with confidence.", "The gap depends on the order: in r²SCAN+U and on the same k-points, another state, with opposed spins and no net moment, has a gap that is 0.16 eV wider."]}, "run_times": {"this_property": ["HSE06 single point with band energies, 2 runs (20 atoms, 3×3×3 k-mesh, bands at 7 k-points, spin-polarised): 47 to 71 s each on 16 vCPUs (Intel Xeon).", "PBEsol+U single point, 2 runs (20 atoms, 16 k-points, spin-polarised): 14 s each on 4 vCPUs (Intel Xeon).", "PBEsol+U search for the lowest filling of the orbitals (20 atoms, 16 k-points, spin-polarised, light settings): 46 s on 4 vCPUs (Intel Xeon).", "r²SCAN+U single point with independent-particle optics (20 atoms, 144 k-points, 72-point k-mesh for the optics, 173 bands, k·p interpolation between the k-points, spin-polarised): 91 s on 16 vCPUs (Intel Xeon).", "r²SCAN+U single point with independent-particle optics (20 atoms, 144 k-points, 1 k-point for the optics, 43 empty bands, spin-polarised): 77 s on 16 vCPUs (Intel Xeon).", "Together these used 81 vCPU-minutes."]}}